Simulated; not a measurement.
{"formula": "Co5ZnGe3", "space_group": "P6_3/mcm", "property": "magnetic ground state among collinear orders", "method": {"name": "r²SCAN", "program": "dft", "known_error": "On metals of V to Ni other than oxides and halides in our tests, it told rightly whether a magnet has a net moment or is an antiferromagnet in 82 of 96, made strong magnets' net moments 14% too large on average, and gave moments to 13 of 22 that have no magnetic order. Its competing phases and elements may have used any of our builds. Put on one zero, their energies agreed within 0.13 meV per atom in nine of ten, but about one magnetic run in fifty ended in another state."}, "notes": ["The moments are spins alone, and a site's is that within a sphere whose radius is about 0.4 of its atom's shortest bond.", "A label such as Co1 counts that element's sites, in the structure's order.", "Moments that are too large can reverse the polarisation's sign, as they do in iron.", "r²SCAN puts the magnetic metals Cr, Fe and Co too low in energy beside many of their compounds, so one that has been made can seem unstable, most of all where that element is among its competing phases.", "In our tests r²SCAN made most magnetic metals' net moments too large, a few by over half. A weak moment can be several times too large, and even a large one may not be real."], "caution": "Some of these results are doubtful; see the notes after them.", "structure": {"cell": {"a": 7.054, "c": 4.922}, "sites": [["Co", "4d", "1/3", "2/3", 0], ["Co", "6g", 0.2985, 0, 0.25], ["Zn", "2b", 0, 0, 0], ["Ge", "6g", 0.6283, 0, 0.25]], "relaxed_in": "r²SCAN", "starting_structure": "a calculated one from the Alexandria database"}, "values": {"magnetic_order": "ferromagnetic", "kind_of_order_is_decided_in_this_method": true, "net_moment_μB_per_formula_unit": 4.53, "magnetisation_T": 0.5, "site_moments_μB": {"Co1": 1.5, "Co2": 0.61}, "spin_polarisation_at_fermi_level_percent": -39, "list_of_orders": [{"order": "parallel spins", "energy_meV_per_magnetic_atom": 0}, {"order": "spins opposed in none of the Co1–Co1 pairs at 2.46 Å and all at 4.08 Å (1.6 μB on only 2/5 of the Co)", "energy_meV_per_magnetic_atom": 6.6}, {"order": "spins opposed in none of the Co1–Co1 pairs at 2.46 Å, 1/3 of the Co1–Co2 pairs at 2.77 Å and 2/3 of the Co1–Co1 pairs at 4.08 Å", "energy_meV_per_magnetic_atom": 13.6}, {"order": "spins opposed in all of the Co1–Co1 pairs at 2.46 Å and none at 4.08 Å (1.4 μB on only 2/5 of the Co)", "energy_meV_per_magnetic_atom": 62}]}, "ground_state": {"method": "r²SCAN", "program": "dft", "energy_above_hull_meV_per_atom": 103}, "notes_on_the_results": {"notes": ["By their coarse meshes of k-points, the list's energies can be several meV off.", "The polarisation is averaged over about 0.1 eV, and is negative since it favours the minority spin.", "This is the lowest state found from 12 collinear starts. The list's distances and energies, per Co, are from rougher runs with fewer k-points, on the structure relaxed from parallel spins. With the two compared states relaxed and with the full k-points, the best other state lies 4.5 meV per Co higher. The list leaves out further states, from +47 up."]}}